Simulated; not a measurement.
{"formula": "LaMnSe3", "space_group": "P2_1/c", "property": "band gap", "method": {"name": "HSE06, without phonons or spin–orbit coupling", "program": "dft", "known_error": "In our tests on 44 magnetic insulators of 3d metals, HSE06 missed the measured gap, mostly an edge of absorption, by 0.7 eV on average, and was usually too wide."}, "notes": ["Whether the gap is direct is judged in the zone of the magnetic cell, which is twice as large as the crystal's primitive cell and folds its bands.", "HSE06 can hold up moments and open a false gap in a compound that is really a metal, as many with one d electron or a mixed valence are.", "The remaining notes are on the crystal's structure and ground state.", "r²SCAN+rVV10 can choose the wrong magnetic order, or give one to a crystal that really has none."], "caution": "The crystal's structure or ground state is in some doubt; see the notes after the results.", "values": {"band_gap_eV": 0.41, "gap_type": "indirect", "least_direct_gap_eV": 0.45}, "structure": {"cell": {"a": 9.034, "b": 7.544, "c": 8.783, "beta": 117.65}, "sites": [["La", "4e", 0.1309, 0.217, 0.0613], ["Mn", "4e", 0.3093, 0.6193, 0.9212], ["Se", "4e", 0.0156, 0.5119, 0.7898], ["Se", "4e", 0.25, 0.6733, 0.6102], ["Se", "4e", 0.394, 0.2044, 0.447]], "relaxed_in": "r²SCAN+rVV10", "starting_structure": "a calculated one from the Alexandria database"}, "ground_state": {"method": "r²SCAN+rVV10", "program": "dft", "energy_above_hull_meV_per_atom": 105, "band_gap_eV": 0.2, "magnetic_order": "antiferromagnetic"}, "notes_on_the_results": {"notes": ["The remaining notes are on the crystal's structure and ground state.", "Another structure of this formula, one built by analogy with a form of LaCrSe₃, in space group Pnma, lies 73 meV per atom below the crystal.", "Calculated moments can open a gap as narrow as this crystal's in one that is really a metal, as r²SCAN's do in TaSe₂, though a real gap may also be wider."]}, "run_times": {"this_property": ["HSE06 single point with band energies, 5 runs (40 atoms, 4 k-points, spin-polarised): from 3.2 min (bands at 10 k-points) to 7.5 min (bands at 16 k-points) on 32 vCPUs, summing to 23 min.", "PBEsol+U single point, 2 runs (40 atoms, 4 k-points, spin-polarised): 15 to 38 s each on 4 vCPUs.", "PBEsol+U search for the lowest filling of the orbitals (40 atoms, 4 k-points, spin-polarised, light settings): 3.7 min on 4 vCPUs (Intel Xeon).", "Together these used 12 vCPU-hours."]}}